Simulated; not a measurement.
{"formula": "Y2FeIr4B4", "space_group": "Fmmm", "property": "optical response and colour of a metal", "method": {"name": "r²SCAN", "program": "dft", "known_error": "In our tests on 21 metals, its reflectance near 633 nm missed the measured one by 4 percentage points in the median, but by 19 to 28 in copper, TiN and AuAl₂, and in an earlier test by 38 in VN."}, "notes": ["The spectrum is that of independent particles, without local fields or spin–orbit coupling. The free electrons' damping isn't calculated, but taken as 0.1 eV. The transitions between bands are smeared by 0.1 eV, and their lifetimes, which would smooth peaks and dips, are left out.", "A reflectance is a flat surface's at normal incidence, and the colour is that of its mirror reflection in daylight. They and ε are means over polarisations. The film is free-standing and has that mean ε, and the sunlight is AM1.5G. The sphere is far smaller than the wavelength, and a value for a range is a mean over photon energy.", "The lowest plasmon is taken as the first energy at which ε₁ rises through zero with an ε₂ under 2, or under 5 if that zero is sharp. The strongest peak of energy loss can lie far higher. Over 8 eV ε₁ often grazes zero, so the plasmon can be many eV wide, and another zero could have counted. Its energy hasn't been tested against measurement.", "The remaining notes are on the crystal's structure and ground state.", "r²SCAN puts the magnetic metals Cr, Fe and Co too low in energy beside many of their compounds, so one that has been made can seem unstable, most of all where that element is among its competing phases."], "structure": {"cell": {"a": 5.441, "b": 9.385, "c": 11.331}, "sites": [["Y", "8i", 0, 0, 0.3627], ["Fe", "4a", 0, 0, 0], ["Ir", "8e", 0.25, 0.25, 0], ["Ir", "8f", 0.25, 0.25, 0.25], ["B", "16m", 0, 0.1478, 0.1298]], "relaxed_in": "r²SCAN", "starting_structure": "a calculated one from the Open Quantum Materials Database"}, "values": {"unscreened_plasma_energy_of_free_electrons_eV": 2.85, "least_unscreened_plasma_energy_over_polarisations_eV": 2.72, "polarisation_of_plasmon_and_onset": "none, as they are those of the mean ε", "lowest_plasmon_eV": 18.53, "interband_onset_eV": null, "reflectance_percent": {"450 nm": 48, "550 nm": 50, "633 nm": 53, "650 nm": 53}, "permittivity_at_633_nm": {"ε1": 7.0, "ε2": 25}, "interband_ε2": {"0.5 eV": 20, "0.75 eV": 15, "1 eV": 27, "1.25 eV": 22, "1.5 eV": 26, "2 eV": 24, "3 eV": 14, "5 eV": 8.8}, "colour_CIELAB": {"L*": 77, "a*": 1, "b*": 3, "C*": 3}, "sunlight_absorbed_by_an_opaque_piece_percent": 49, "daylight_through_a_10_nm_film_percent": 22, "width_of_hyperbolic_range_eV": 0.0, "absorption_of_a_small_sphere_in_water_um2_per_um3": {"400 to 700 nm": 13, "700 to 1350 nm": 3.7}, "mean_interband_ε2_from_800_to_2500_nm": 21}, "ground_state": {"method": "r²SCAN", "program": "dft", "energy_above_hull_meV_per_atom": 54, "magnetic_order": "none"}, "notes_on_the_results": {"notes": ["The free electrons' plasma energy is 2.85 eV (2.7 along a, 2.9 along b and 2.9 along c). The mean ε₁ first rises through zero at 0.51 eV, but with an ε₂ of 25 that is too damped to count as a plasmon. The lowest zero that is sharp, or has little loss, is the plasmon at 18.53 eV.", "Up to 8 eV, the mean ε₂ of the transitions between bands has local peaks of 22 at 0.4 eV and 26 at 1.6 eV. It is already over 1 at 0.3 eV, the lowest energy that is looked at, so no onset is given. A clear window, in which it stays under 1 just above the plasmon, is looked for only where the plasmon lies under 5 eV.", "At 633 nm, depending on the polarisation, it reflects 47% along a, 56% along b and 57% along c, a contrast of 9 points by the unrounded values.", "The absorption of a small sphere of it in water has no strong, clear peak between 0.5 and 5 eV, but rises to 38 μm² per μm³ by 5 eV. The sphere's plasmon needs ε₁ near −3.5 and a small ε₂.", "From 6.33 eV to 7.49 eV, ε₁ is negative for one polarisation and positive for another, and that is the widest of several such stretches. But to count as hyperbolic it has to be larger in size than ε₂ in both, and no such range is 0.05 eV wide. Within that stretch it comes nearest at 7.03 eV, where ε is 0.34 + 6.6i along a, 2.2 + 9.1i along b and −2.1 + 9.0i along c."]}, "run_times": {"this_property": ["r²SCAN single point with independent-particle optics (11 atoms, 384 k-points, 192-point k-mesh for the optics, 142 bands, k·p interpolation between the k-points): 1.8 min on 4 vCPUs (AMD EPYC)."]}}